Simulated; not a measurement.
{"formula": "MnTa4S8", "space_group": "P6_3/mmc", "property": "electric field gradients and quadrupole couplings", "method": {"name": "r²SCAN", "program": "dft", "known_error": "In our tests on 74 crystals, none a known magnet or with a U, 83 quadrupole couplings lay typically 10% from the measured ones, but small ones can be far off, and in four salts with nearly degenerate d orbitals Fe's Mössbauer splittings were mostly 1.6 to 3 times too large."}, "notes": ["The gradients are for atoms at rest. Vzz is the tensor's principal value of largest size. A coupling is the size of eQVzz/h, for the isotope's tabulated quadrupole moment Q (Stone, IAEA, INDC(NDS)-0833, 2021). A site's number counts its element's sites in the structure's order.", "Spin–orbit coupling is left out, which can move the gradients at and beside Ta. In our tests it moved some heavy elements' by next to nothing, and Bi's in Bi₂Se₃ by over half.", "The gradients are those of the magnetic state, whose order, uneven filling of the orbitals or slight distortion can give a site a gradient or an asymmetry that the structure's symmetry forbids. Where it makes a site's atoms differ, the largest is given. An NQR line leaves out the hyperfine field of that order, which would split it.", "The remaining notes are on the crystal's structure and ground state.", "Without a U, r²SCAN can turn an insulating sulfide or selenide with moments into a metal, as r²SCAN did GaV₄S₈ in our tests, though most such metals had no gap in HSE06 either.", "r²SCAN can give a metal moments that are too large, or that the real one lacks, and can choose the wrong order."], "caution": "Some of these results are doubtful; see the notes after them.", "values": {"sites": {"Mn": {"Vzz_1e21_V_per_m2": -2.59, "asymmetry": 0.03, "Vzz_axis": "along c", "isotope": "55Mn", "quadrupole_coupling_size_MHz": 20.7, "highest_NQR_line_MHz": 6.21}, "Ta1": {"Vzz_1e21_V_per_m2": -7.42, "asymmetry": 0.02, "isotope": "181Ta", "quadrupole_coupling_size_MHz": 569, "highest_NQR_line_MHz": 122}, "Ta2": {"Vzz_1e21_V_per_m2": -10.4, "asymmetry": 0.22, "isotope": "181Ta", "quadrupole_coupling_size_MHz": 794, "highest_NQR_line_MHz": 169}, "S1": {"Vzz_1e21_V_per_m2": -2.21, "asymmetry": 0.0, "isotope": "33S", "quadrupole_coupling_size_MHz": 3.71, "highest_NQR_line_MHz": 1.85}, "S2": {"Vzz_1e21_V_per_m2": 2.82, "asymmetry": 0.89, "isotope": "33S", "quadrupole_coupling_size_MHz": 4.73, "highest_NQR_line_MHz": 2.66}}}, "structure": {"cell": {"a": 6.678, "c": 12.568}, "sites": [["Mn", "2a", 0, 0, 0], ["Ta", "2b", 0, 0, 0.25], ["Ta", "6h", 0.4933, 0.9866, 0.25], ["S", "4f", "1/3", "2/3", 0.1228], ["S", "12k", 0.1685, 0.337, 0.6272]], "relaxed_in": "r²SCAN", "starting_structure": "a calculated one from the Materials Project"}, "ground_state": {"method": "r²SCAN", "program": "dft", "energy_above_hull_meV_per_atom": 0, "magnetic_order": "ferromagnetic"}, "notes_on_the_results": {"notes": ["Among the atoms of Mn, Vzz lies along 2 different directions.", "By Löwdin's projections, Mn's d orbitals hold 5.40 electrons, and dxy + dx²−y² − (dxz + dyz)/2 − dz² is −0.09, with z along the axis of Vzz. These counts move charge from anions to cations, so they compare only between sites with like neighbours, and to about 0.03 electron. A positive imbalance makes Vzz more positive, but uneven p orbitals, which aren't counted, often outweigh it.", "At Ta1, Ta2, S1 and S2, a coarser mesh of k-points may change the gradient by up to a quarter, or by 0.04 × 10²¹ V/m² where it is small.", "Where the asymmetry is near 1, Vzz's sign and axis say little."]}, "run_times": {"this_property": ["r²SCAN single point with electric field gradients, 2 runs (26 atoms, spin-polarised): 42 s (108 k-points) and 61 s (240 k-points) on 16 vCPUs (AMD EPYC).", "r²SCAN single point (26 atoms, 180 k-points, spin-polarised): 85 s on 16 vCPUs (AMD EPYC).", "Together these used 50 vCPU-minutes."]}}